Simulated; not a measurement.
{"formula": "YNi2Si", "space_group": "Pnma", "property": "dilute substitutional solute", "of": {"solute": "As"}, "method": {"name": "r²SCAN supercell, relaxed in a fixed cell and corrected for its strain", "program": "dft", "known_error": "In pure non-magnetic metals, plain r²SCAN missed 22 measured heats of solution by 0.13 eV on average and up to 0.5, 32 changes of volume by 0.6 Å³ and up to 3.8, with transition metals' the worst, and 18 bindings with a vacancy by 0.07 eV and up to 0.2, and all three heats at saturation were 0.3 to 0.7 eV too high; no compound was checked."}, "notes": ["One atom of As took the place of one of Si or Ni or Y in a supercell of 64 atoms that repeats every 10.8 Å, and the atoms were relaxed in the fixed cell. Each of three unlike sites was calculated."], "caution": "The crystal's structure or ground state is in some doubt; see the notes after the results.", "values": {"replaces": "Si", "heat_of_solution_from_its_element_eV": -1.57, "chemical_potential_of_the_replaced_atom_for_that_heat_from_its_element_eV": -1.57, "heat_of_solution_at_saturation_eV": 1.45, "change_of_volume_Å3_per_solute_atom": 2.1}, "structure": {"cell": {"a": 7.042, "b": 6.312, "c": 5.413}, "sites": [["Y", "4c", 0.0319, 0.25, 0.1514], ["Ni", "8d", 0.1687, 0.058, 0.5894], ["Si", "4c", 0.3747, 0.25, 0.8484]], "relaxed_in": "r²SCAN", "starting_structure": "a calculated one from the Materials Cloud three-dimensional crystals database, as copied in the data set Massive Atomic Diversity"}, "ground_state": {"method": "r²SCAN", "program": "dft", "energy_above_hull_meV_per_atom": 1, "magnetic_order": "none"}, "notes_on_the_results": {"notes": ["Its heat of solution on Si is −1.57 eV, counted from black As (space group Cmce, not its usual form), so dissolving it gives off heat. That is for the growth of the host that favours the solute most, with a chemical potential, counted from the element at 0 K, of −1.57 eV for Si, in equilibrium with solid YNi₄Si from the Materials Project, solid Y₃Ni₆Si₂ from the Materials Project and solid YNiSi (structure by analogy). The heat would be 0.24 eV on Ni and 1.55 eV on Y, in the growth that favours each. So those differences needn't be site preferences. The As prefers the site of Si to that of Ni by 1.81 eV where the host is grown poorest in Si or Ni, and the site of Si to that of Ni by 1.75 eV where it is poorest in Y. At saturation the heat on Si is 1.45 eV, with chemical potentials, counted from the elements at 0 K, of −2.97 eV for As and −1.51 eV for Si, in equilibrium with solid YNi₄Si from the Materials Project, solid YNiSi (structure by analogy) and solid YAs from the Materials Project. That heat depends on how stable solid YNiSi really is, for which only a predicted structure was used. The higher the heat at saturation, the less dissolves.", "With the As on Si, relaxing moves the nearest atoms: 6 Ni by between 0.04 Å inwards and 0.13 Å outwards. The As ends 0.12 Å off the site, and as nearest neighbours has 6 Ni at 2.40 to 2.50 Å. By the cell's stress and the host's bulk modulus, each atom of As would swell the crystal by 2.1 Å³, or 14% of a mean atom's volume. The solute is set against the supercell relaxed without it, which lies 0.07 eV under the undistorted crystal. This state has no moments, and no run started with one on the solute.", "On Ni the As would change the volume by +8.2 Å³, and has 3 Ni at 2.44 to 2.62 Å, 3 Si at 2.59 to 2.72 Å and 3 Y at 2.80 to 2.94 Å. On Y it would change the volume by −4.6 Å³, ends 0.57 Å off the site, and has 5 Ni at 2.38 to 2.58 Å and 1 Si at 2.65 Å.", "No site between the atoms was calculated. Each cell was relaxed again after the As had been pushed 0.3 Å off its place, so that no symmetry could hold it. That lowered the cell's energy by 0.07 eV for the lone As on Si and 0.03 eV for the lone As on Y, and the results above are for those forms. A lower form may still have been missed. Zero-point motion and the entropy of vibrations are left out.", "The remaining notes are on the crystal's structure and ground state.", "Learned potentials relaxed some other structures of this formula and put them higher, and DFT didn't calculate them, so one may still be lower."]}, "run_times": {"this_property": ["Choice of a supercell: 2 s on 16 vCPUs (AMD EPYC).", "r²SCAN single point, 16 runs: from 11 s (16 atoms, 576 k-points) to 5.8 min (64 atoms, 144 k-points) on 16 vCPUs (AMD EPYC), summing to 50 min.", "r²SCAN relaxation in a fixed cell, 11 runs (64 atoms, 3×3×3 k-mesh): from 70 s (5 steps) to 3.5 min (8 steps) on 16 vCPUs (AMD EPYC), summing to 21 min.", "Together these used 19 vCPU-hours.", "Its runs, timed or not, include those on the perfect crystal, but not any shared ones behind its elements' energies and its competing phases."]}}